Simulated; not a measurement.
{"formula": "CsAgFeF6", "space_group": "Pnma", "property": "refractive index and optical absorption", "method": {"name": "r²SCAN+U by independent particles, moved to HSE06's gap, without excitons, local fields, phonons or spin–orbit coupling", "program": "dft", "known_error": "We have no test on magnets, and in our tests on 54 other crystals with direct gaps over 1.2 eV, it missed the refractive index measured below the gap by 3% on average."}, "notes": ["The onsets share the error of HSE06's gap. In our tests on 44 magnetic insulators of 3d metals, HSE06 missed the measured gap, mostly an edge of absorption, by 0.7 eV on average, and was usually too wide.", "The remaining notes are on the crystal's structure and ground state.", "r²SCAN+U can choose the wrong magnetic order, or give one to a crystal that really has none."], "caution": "Some of these results are doubtful; see the notes after them.", "values": {"refractive_index_at_long_wavelengths": 1.68, "electronic_permittivity": 2.83, "refractive_index_at_589_nm": 1.81, "refractive_index_at_589_nm_by_polarisation": {"along a": 2.07, "along b": 1.64, "along c": 1.7}, "birefringence_at_long_wavelengths": 0.233, "birefringence_at_589_nm": 0.433, "abbe_number": null, "onset_of_direct_absorption_at_1_per_μm_eV": 2.48, "onset_above_band_gap_eV": 0.0, "onset_of_direct_absorption_at_10_per_μm_eV": 2.52, "direct_absorption_at_589_nm_per_μm": 0, "efficiency_of_an_ideal_solar_cell_0.5_μm_thick_by_direct_absorption_percent": 12.6}, "structure": {"cell": {"a": 7.301, "b": 7.607, "c": 10.575}, "sites": [["Cs", "4c", 0.0213, 0.25, 0.3753], ["Ag", "4c", 0.1926, 0.25, 0.7449], ["Fe", "4a", 0, 0, 0], ["F", "4c", 0.0676, 0.25, 0.0093], ["F", "4c", 0.4387, 0.25, 0.8388], ["F", "8d", 0.124, 0.5134, 0.8387], ["F", "8d", 0.2256, 0.555, 0.0836]], "relaxed_in": "r²SCAN+U (U = 2.5 eV on Fe)", "starting_structure": "a measured one from the Crystallography Open Database"}, "ground_state": {"method": "r²SCAN+U", "program": "dft", "energy_above_hull_meV_per_atom": 0, "magnetic_order": "antiferromagnetic"}, "notes_on_the_results": {"notes": ["Every transition is moved up by 1.65 eV, which makes the least direct gap 2.48 eV, as in HSE06. That is also its band gap.", "The transition across r²SCAN+U's least direct gap is forbidden or nearly so: its Kane energy 2|p|²/m is under 0.01 eV. No transition at that point up to 3.0 eV higher has a mean Kane energy of 1 eV. But absorption is strong just above that gap, so the transition across the least direct gap doesn't describe the edge.", "The polarisations' onsets lie close together: their spread, from where one reaches 1 per μm to where all do, is 0.03 eV.", "Up to 9 eV, the mean ε₂, smoothed by 0.1 eV, has 5 peaks, of which the lowest in energy and the most prominent are 1.7 at 2.8 eV, 1.0 at 3.9 eV, 1.1 at 5.0 eV and 1.3 at 6.9 eV.", "The mean index rises by 0.1828 from 656 to 486 nm, for an Abbe number of 4.5, which doesn't count, since the crystal absorbs at or near those wavelengths.", "Sunlight (AM1.5G) offers 6.5 mA/cm² above the band gap of 2.48 eV, of which a film 500 nm thick on a mirror, with no reflection at its front, absorbs 6.3. With only the radiative loss of a perfect absorber with that gap, a film's efficiency would be 12.6%. That is as uncertain as the absorption near the edge.", "The shift exceeds the gap that it corrects, so the strength of the absorption near the edge is uncertain. Where that absorption is strong, the index is uncertain too, even at long wavelengths. In a magnet one shift for all transitions is crude, and those within an ion's own shell, which colour many such crystals, are missing. Its magnetic order, with its orbitals, has less symmetry than the given structure, and so adds to any difference between polarisations. Domains, or warmth, would average that part out.", "The order of its spins splits polarisations that the given structure makes alike, so the spread of the onsets is unsure, and the birefringence may owe something to that order.", "The remaining notes are on the crystal's structure and ground state.", "In its magnetic order, a distortion strains the crystal by up to 0.4% and shifts atoms by up to 0.08 Å, which is averaged out in the structure that is given.", "The crystal has moments on Ag, which has no U, and in our tests on such compounds the gap in r²SCAN+U was typically a third of HSE06's."]}, "run_times": {"this_property": ["HSE06 single point (72 atoms, 4 k-points, spin-polarised): 74 s on 32 vCPUs (AMD EPYC).", "r²SCAN+U single point with independent-particle optics (72 atoms, 36 k-points, 18-point k-mesh for the optics, 622 bands, k·p interpolation between the k-points, spin-polarised): 7.0 min on 16 vCPUs (AMD EPYC).", "r²SCAN+U single point with independent-particle optics (72 atoms, 36 k-points, 1 k-point for the optics, 134 empty bands, spin-polarised): 8.3 min on 16 vCPUs (AMD EPYC).", "Together these used 4.7 vCPU-hours."]}}